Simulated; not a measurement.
{"property": "core-level binding energies and their shifts (XPS)", "surface": "bare monoclinic HfO₂(-111)", "species": "benzotriazole (benzotriazole), adsorbed whole. 2 of its N are each bonded to 1 Hf of the surface.", "structure_from": "r²SCAN+rVV10 in our DFT code relaxed it, after a search with a learned potential. It's the lowest structure found in which the adsorbate stays whole, but the search also met a lower product of a reaction. In that functional it lies at -1.82 eV from the clean slab and the free adsorbate.", "series": ["Core levels after adsorption of aromatic rings on bare monoclinic HfO₂(-111), changing the ring", "Core levels after adsorption of benzotriazole on bare oxides, changing the oxide", "Core levels after adsorption of benzotriazole on monoclinic HfO₂(-111), changing how the surface is ended"], "slab": "The slab was cut from the bulk crystal, with 3 trilayers, of which the lowest is held. Its back is bare and relaxed. Here its cell has 72 O, 36 Hf, 6 C, 3 N and 5 H in all, on 1.31 nm², which makes 0.76 of the added species per nm².", "definition": "A binding energy is the energy that takes one electron out of that atom's core shell, with the other electrons relaxed and the nuclei held, as in the main line of an X-ray photoelectron spectrum (XPS). It counts from the clean face's vacuum level, with the substrate's own lines held where they are on the clean face, as spectra are aligned in practice. A measured spectrum counts from the sample's Fermi level, and so lies several eV lower, so it's the distances between the lines here, the substrate's included, that compare with one. A shift is this line less the other, so that a positive one is a higher binding energy. Its initial-state part is the change in the depth of the shell's Kohn–Sham level without a hole, and its final-state part is the rest, which is negative where the hole is better screened. Satellites, multiplets and vibrations are left out.", "method": "Plane-wave PAW DFT in VASP 6.6.1, in r²SCAN, HSE06 and PBEsol, all on that one structure, with a cutoff of 450 eV, real-space projectors, Gaussian smearing of 0.05 eV, the Γ point, and the Coulomb kernel cut off across the vacuum. The PAW files are O, Hf_sv_GW, C, N_GW and H. Each energy is the difference of two self-consistent total energies, with and without the hole (ΔSCF). The hole is spherical and has no spin, and the rest of the core is frozen. The runs have no spin. The electron leaves the slab. Our own classical correction turns the thin slab, with a hole in every cell, into a thick solid with one hole. It treats the hole as a charge in a layered dielectric (after Komsa and Pasquarello, Phys. Rev. Lett. 110, 095505, 2013), whose permittivity is the slab's own answer to a field in r²SCAN. With a hole the bands' fillings are held, with few or no empty bands, so VASP's warnings of too few bands and of their order are expected. The energy is minimised until a step gains under 3 meV, or for at most 16 steps (twice, if those still gain over 30), in PBEsol from the ground state's orbitals, and then in each other functional from the last one's. That aims at the state which grows out of the ground state, though where the hole pulls an empty level down, electrons can drift into it. Charges are Bader's, from critic2, and count the hole's own. They're only a rough guide to a shift, since a hole makes its atom's basin swell, and the border between two atoms of one element moves easily. So a species' gain of Bader electrons overstates what the hole draws from the slab, most of all where its atom is bonded to the surface. A bond here is a distance within about 0.4 Å of the sum of two covalent radii.", "scale": "The calculation gives only differences, so each functional is made to match one measured line of each element, which no shift depends on: N 1s at 405.52 eV in NH3 gas (as given by Jana and Herbert, 2023); C 1s at 290.84 eV in CH4 gas (as given by Wang and Chong, 2025); Hf 4f7/2 at 14.2 eV from the Fermi level in hafnium (as given by the X-Ray Data Booklet), with HSE06 made to match r²SCAN on HfCl4 gas instead; O 1s at 539.9 eV in H2O gas (as given by Ozaki et al., 2016). ", "known_errors": "Our lab check was on OH, water and small molecules on oxides, half of them on TiO₂. r²SCAN missed 14 measured shifts between two lines of one element in one sample by 0.30 eV on average, or 11% of their mean size (HSE06 by 0.31 eV and PBEsol by 0.29 eV), and by 1.1 at most, and had the right sign in 14 of the 14 of 0.2 eV or more. It missed 4 distances between lines of unlike elements by 0.34 eV on average, or 0.16% (HSE06 by 0.26 eV and PBEsol by 0.53 eV), and by 0.5 at most. That met our own marks. It had no case like this one, with such a species on this sort of substrate, so these values' errors may be larger. A transition metal's own line in a compound is less sure: r²SCAN missed 6 measured shifts of Ti, Cr, Fe and Co between gases by 0.45 eV on average, or 18% (HSE06 by 0.30 eV). The scale of Hf is set in a metallic crystal, and carries over to other materials less well. On such scales r²SCAN's binding energies of gases were off from measurements by -0.1 to +0.1 eV for Sn, -1.2 to -0.3 eV for Ti, -1.1 to -0.3 eV for Cr, +0.3 to +0.4 eV for Fe and +0.2 to +0.9 eV for Co (at most 0.3%), and no other element was tested. A distance between such a line and another element's has that error too, and shifts between like compounds should be surer. On the molecules by which we chose the PAW files, r²SCAN's shifts differed on average from those of all-electron PySCF, whose whole core relaxes, by 0.04 eV for N (1%; 8 molecules; 0.02 eV in the final-state part alone), 0.05 eV for C (1%; 10 molecules; 0.03 eV in the final-state part alone), 0.04 eV for Hf (2%; 3 molecules; 0.25 eV in the final-state part alone) and 0.03 eV for O (2%; 8 molecules; 0.05 eV in the final-state part alone). In tests on a few insulators and semiconductors, a line moved by 0.03 eV on average and 0.16 at most with the holes twice as far apart, at the same coverage (21 holes, in PBEsol); by 0.03 eV on average and 0.10 at most with a thicker slab (9 holes, in PBEsol); by 0.01 eV on average and 0.08 at most with a finer k-mesh (15 holes, in PBEsol); by 0.03 eV on average and 0.13 at most with a cutoff of 600 eV and exact projectors (9 holes, in r²SCAN). Between our thin slabs of one compound, the distance of the substrate's own lines from each other varies by up to about 0.4 eV (0.7 in SrTiO₃). No shift of a surface species from a free molecule was checked against measurements, and such a one also has the error of the face's vacuum level. The lines are for this coverage, and include the field of the species in the other cells. In three PBEsol tests outside metals, a quarter of the coverage moved a line by 0.14 to 0.37 eV, or 14 to 27% of the species' change to the vacuum level. A line also depends on its structure: bonds 0.02 Å shorter moved one molecule's Hf 4f by 0.22 eV.", "substrate": {"about": "Its own lines are of a hole on one atom near the clean slab's middle, which is only 4 Å under its outermost atoms, moved by their initial-state shifts to the mean of that element's atoms there.", "binding_energy_eV": {"Hf 4f7/2": {"r²SCAN": 21.57, "HSE06": 21.54, "PBEsol": 21.24}, "O 1s": {"r²SCAN": 535.48, "HSE06": 535.48, "PBEsol": 535.65}}, "standard_deviation_of_those_atoms'_levels_in_r²SCAN_eV": {"Hf": 0.1, "O": 0.33}, "electronic_permittivity_in_the_slab's_middle_in_r²SCAN": 4.5, "change_of_the_vacuum_level_from_the_clean_face's_in_r²SCAN_eV": -1.34}, "lines": [{"line": "N 1s", "atom": "N1", "which_is": "N in benzotriazole, bonded to N and C, and to Hf of the surface", "atoms_like_it_with_itself": 1, "bond_lengths_ang": {"N": [1.31], "C": [1.37], "surface Hf": [2.45]}, "height_over_the_clean_face's_outermost_heavy_atom_ang": 0.9, "doubt": "Its energy was slow to settle, probably as electrons drifted into a level that the hole pulls down. So every functional's value may include some or all of that transfer, and a measured line may be split, or lie higher. ", "binding_energy_eV": {"r²SCAN": 406.09, "HSE06": 406.26, "PBEsol": 406.11}, "shifts": [{"from": "free benzotriazole's N bonded to N and C", "eV": {"r²SCAN": 0.91, "HSE06": 0.95, "PBEsol": 0.85}, "initial-state_part_in_r²SCAN_eV": 2.44, "final-state_part_in_r²SCAN_eV": -1.53}], "in_r²SCAN": {"bader_charge_without_and_with_the_hole_e": [-0.7, -0.8], "species'_gain_of_bader_electrons_with_the_hole": 0.24, "correction_for_the_hole's_images_already_included_eV": 2.63}}, {"line": "C 1s", "atom": "C2", "which_is": "C in benzotriazole, bonded to N and 2 C", "atoms_like_it_with_itself": 2, "bond_lengths_ang": {"N": [1.37], "C": [1.4, 1.41]}, "height_over_the_clean_face's_outermost_heavy_atom_ang": 1.8, "binding_energy_eV": {"r²SCAN": 291.96, "HSE06": 292.06, "PBEsol": 291.98}, "shifts": [{"from": "free benzotriazole's C bonded to N and 2 C (the one at 291.17 eV in r²SCAN, 1.38, 1.40 and 1.41 Å from its heavy neighbours)", "eV": {"HSE06": 0.82, "PBEsol": 0.69}, "initial-state_part_in_r²SCAN_eV": 1.97, "final-state_part_in_r²SCAN_eV": -1.19}], "in_r²SCAN": {"bader_charge_without_and_with_the_hole_e": [0.39, -0.82], "species'_gain_of_bader_electrons_with_the_hole": 0.16, "range_of_the_like_atoms'_initial-state_shifts_from_this_one_eV": [0.0, 0.33], "correction_for_the_hole's_images_already_included_eV": 2.73}}, {"line": "N 1s", "atom": "N3", "which_is": "N in benzotriazole, bonded to 2 N, and to Hf of the surface", "atoms_like_it_with_itself": 1, "bond_lengths_ang": {"N": [1.31, 1.32], "surface Hf": [2.53]}, "height_over_the_clean_face's_outermost_heavy_atom_ang": 0.9, "doubt": "Its energy was slow to settle, probably as electrons drifted into a level that the hole pulls down. So every functional's value may include some or all of that transfer, and a measured line may be split, or lie higher. ", "binding_energy_eV": {"r²SCAN": 407.06, "HSE06": 407.23, "PBEsol": 407.08}, "shifts": [{"from": "free benzotriazole's N bonded to 2 N", "eV": {"r²SCAN": 0.9, "HSE06": 0.93, "PBEsol": 0.85}, "initial-state_part_in_r²SCAN_eV": 2.38, "final-state_part_in_r²SCAN_eV": -1.48}], "in_r²SCAN": {"bader_charge_without_and_with_the_hole_e": [-0.13, -0.42], "species'_gain_of_bader_electrons_with_the_hole": 0.2, "correction_for_the_hole's_images_already_included_eV": 2.66}}, {"line": "N 1s", "atom": "N4", "which_is": "N in benzotriazole, bonded to H, N and C", "atoms_like_it_with_itself": 1, "bond_lengths_ang": {"H": [1.01], "N": [1.32], "C": [1.36]}, "height_over_the_clean_face's_outermost_heavy_atom_ang": 1.8, "binding_energy_eV": {"r²SCAN": 407.71, "HSE06": 407.81, "PBEsol": 407.67}, "shifts": [{"from": "free benzotriazole's N bonded to H, C and N", "eV": {"r²SCAN": 0.79, "HSE06": 0.84, "PBEsol": 0.7}, "initial-state_part_in_r²SCAN_eV": 2.05, "final-state_part_in_r²SCAN_eV": -1.26}], "in_r²SCAN": {"bader_charge_without_and_with_the_hole_e": [-0.81, -0.95], "species'_gain_of_bader_electrons_with_the_hole": 0.17, "correction_for_the_hole's_images_already_included_eV": 2.68}}, {"line": "C 1s", "atom": "C5", "which_is": "C in benzotriazole, bonded to H and 2 C", "atoms_like_it_with_itself": 4, "bond_lengths_ang": {"H": [1.08], "C": [1.38, 1.4]}, "height_over_the_clean_face's_outermost_heavy_atom_ang": 2.1, "doubt": "Its energy was slow to settle, probably as electrons drifted into a level that the hole pulls down. So every functional's value may include some or all of that transfer, and a measured line may be split, or lie higher. ", "binding_energy_eV": {"r²SCAN": 290.87, "HSE06": 290.96, "PBEsol": 290.88}, "shifts": [{"from": "free benzotriazole's C bonded to H and 2 C (the mean of 4 such atoms, at 290.61 eV in r²SCAN, which lie from 290.48 to 290.77)", "eV": {"r²SCAN": 0.26, "HSE06": 0.31, "PBEsol": 0.19}, "initial-state_part_in_r²SCAN_eV": 1.41, "final-state_part_in_r²SCAN_eV": -1.15}], "in_r²SCAN": {"bader_charge_without_and_with_the_hole_e": [0.04, -1.24], "species'_gain_of_bader_electrons_with_the_hole": 0.16, "range_of_the_like_atoms'_initial-state_shifts_from_this_one_eV": [-0.01, 0.27], "correction_for_the_hole's_images_already_included_eV": 2.75}}, {"line": "Hf 4f7/2", "atom": "Hf6", "which_is": "surface Hf bonded to 6 O, and to N of the species", "atoms_like_it_with_itself": 2, "bond_lengths_ang": {"O": [2.04, 2.1, 2.11, 2.15, 2.16, 2.18], "species N": [2.45]}, "height_over_the_clean_face's_outermost_heavy_atom_ang": -1.4, "binding_energy_eV": {"r²SCAN": 21.69, "HSE06": 21.68, "PBEsol": 21.35}, "shifts": [{"from": "the substrate's own line", "eV": {"r²SCAN": 0.12, "HSE06": 0.14, "PBEsol": 0.11}, "initial-state_part_in_r²SCAN_eV": 0.08, "final-state_part_in_r²SCAN_eV": 0.04}], "in_r²SCAN": {"bader_charge_without_and_with_the_hole_e": [2.63, 2.77], "range_of_the_like_atoms'_initial-state_shifts_from_this_one_eV": [0.0, 0.08], "correction_for_the_hole's_images_already_included_eV": 2.29}}], "agreement_of_the_functionals": {"shifts_whose_sign_they_agree_on": 6, "shifts_whose_sign_they_disagree_on": 0, "their_mean_span": "0.10 eV, or 16% of the shifts' mean size"}, "clean_face's_top_atoms'_binding_energies_in_r²SCAN_eV": ["Hf bonded to 6 O, 1.4 Å deep: 21.67", "Hf bonded to 7 O, 1.4 Å deep: 21.33"], "structure": {"about": "In Å, with z along the outward normal. The atoms with lines are numbered, and the rest of the species and the slab's nearest atoms follow.", "cell_ang": [[11.87, 0.0, 0.0], [-4.945, 11.033, 0.0], [0.0, 0.0, 24.0]], "atoms": ["N1 0.00 0.00 0.00", "C2 0.80 0.62 0.92", "N3 -1.19 0.55 0.05", "N4 -1.19 1.50 0.97", "C5 2.15 0.43 1.25", "Hf6 0.53 -0.72 -2.27", "C 2.69 1.31 2.16", "C 1.92 2.34 2.75", "C 0.58 2.52 2.46", "C 0.04 1.63 1.53", "H 3.73 1.21 2.44", "H 2.40 3.02 3.45", "H 0.00 3.32 2.90", "H -1.95 2.16 0.92", "H 2.72 -0.38 0.81", "O -1.42 -1.28 -2.01", "O 0.95 -2.72 -2.81", "O 1.78 0.82 -3.00", "O 2.46 -1.17 -1.44", "O 0.17 -0.83 -4.40", "O -0.64 1.11 -2.43", "Hf -2.60 0.48 -2.05", "O -3.21 2.58 -1.36", "O -0.50 3.47 -0.91", "O 5.13 -0.14 -0.86", "Hf 3.63 0.75 -1.79", "Hf 1.29 -2.65 -4.91", "O -3.81 -1.07 -1.30", "Hf 1.46 0.78 -5.15", "O 2.46 2.64 -1.34", "Hf 0.61 2.73 -2.39", "O 2.59 -1.07 -5.06", "Hf 3.00 -3.18 -2.04", "Hf -1.99 4.44 -1.82"]}, "run_times": ["the ground state of a slab in VASP, in PBEsol and then r²SCAN and then HSE06, with its answer to a field (122 atoms): 3,310 s on 16 vCPUs (AMD EPYC).", "a core hole of a slab in VASP, in PBEsol and then r²SCAN and then HSE06, 6 runs (122 atoms): 1,468 to 4,005 s each on 16 vCPUs (AMD EPYC, Intel Xeon)."]}